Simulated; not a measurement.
{"formula": "Mg4IrCu2", "space_group": "R-3m", "property": "Bader charges", "method": {"name": "r²SCAN, with Bader's analysis of the density", "program": "our DFT code", "known_error": "In our tests on over 100 crystals, our DFT code's and VASP's mean charges of an element differed by 0.01 e in the median, and by about 0.3 e at most, in perchlorates, where our DFT code's match a calculation with all the electrons."}, "notes": ["Sites are numbered by element in the order of the structure's list, and are given only where an element's atoms differ by 0.05 e or more.", "A Bader charge is not an oxidation state: in a salt it's usually smaller, and in an alloy it also counts how the atoms share the space.", "Our own script averages the atoms' charges, and gives any maximum of the density on a bond between two like atoms of a non-metal or metalloid to those atoms.", "Electrons between the atoms, as in an electride, count as an atom's unless the density has a maximum there.", "The values leave out spin–orbit coupling."], "values": {"mean_charges_e": {"Mg": 1.51, "Ir": -2.64, "Cu": -1.7}, "charges_of_unlike_sites_e": {"Mg1": 1.46, "Mg2": 1.57}, "mean_basin_volumes_Å3": {"Mg": 6.7, "Ir": 31.9, "Cu": 29.5}}, "structure": {"cell": {"a": 4.382, "c": 21.231}, "sites": [["Mg", "6c", 0, 0, 0.1273], ["Mg", "6c", 0, 0, 0.3786], ["Ir", "3a", 0, 0, 0], ["Cu", "6c", 0, 0, 0.2573]], "relaxed_in": "r²SCAN", "starting_structure": "a calculated one from the Alexandria database"}, "ground_state": {"method": "r²SCAN", "program": "our DFT code", "energy_above_hull_meV_per_atom": 99, "magnetic_order": "none"}, "run_times": {"this_property": ["Our DFT code, r²SCAN single point with Bader charges (7 atoms, 864 k-points): 23 s on 4 vCPUs (Intel Xeon)."]}}